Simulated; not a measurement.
{"formula": "VInSn4", "space_group": "P4/mcc", "property": "magnetocrystalline anisotropy and orbital moments", "method": {"name": "r²SCAN with spin–orbit coupling, in the projected form, by second variation, summed by tetrahedra", "program": "dft", "known_error": "On 20 ferromagnetic metals in our tests, given their measured structures and orders, it had the measured easy direction for 16 and the anisotropy constant within a factor of two for 10, but another order can reverse its sign. r²SCAN has no unique form for spins that can tilt. On 60 random magnets with small cells, in the DFT code but with smearing, older PAW data and coarser k-meshes, the spin–orbit part in its multicollinear form, which we trust less, differed from the projected form's by a median of 21%, and had the other sign for 6. In the projected form, second variation came within 10% of self-consistent runs for 56 of the 58 of those that had both."}, "notes": ["The anisotropy is for 0 K, and includes the dipolar energy. We haven't tested the orbital moments against measurements.", "The remaining notes are on the crystal's structure and ground state.", "r²SCAN puts grey tin, the reference for Sn, about 0.1 eV per atom too far below white tin, the metal (against the real difference in Mehl et al., arXiv:2010.07168). So a metal's formation energy can be about 0.1 eV too high for each Sn atom, as our fit to measured intermetallics also finds, with a wide scatter. That changes its energy above the hull only where elemental Sn is a competing phase.", "r²SCAN can give a metal moments that are too large, or that the real one lacks, and can choose the wrong order."], "structure": {"cell": {"a": 7.062, "c": 5.849}, "sites": [["V", "2a", 0, 0, 0.25], ["In", "2c", 0.5, 0.5, 0.25], ["Sn", "8m", 0.1137, 0.3232, 0]], "relaxed_in": "r²SCAN", "starting_structure": "a calculated one from the Alexandria database"}, "values": {"anisotropy_constant_MJ_per_m3": -0.62, "anisotropy_energy_meV_per_magnetic_atom": -0.56, "easy_plane_at_right_angles_to": "c", "direction_is_clear_of_the_k_point_error": true, "orbital_moments_μB": {"spins along c": {"V": -0.041}, "spins along a": {"V": -0.044}}}, "ground_state": {"method": "r²SCAN", "program": "dft", "energy_above_hull_meV_per_atom": 114, "magnetic_order": "antiferromagnetic"}, "notes_on_the_results": {"notes": ["In the calculated order, spins are opposed in all of the V–V pairs at 2.92 Å. The real crystal's pattern can be another.", "Spin–orbit coupling is added to the collinear state by second variation. In r²SCAN the spin moments within atomic spheres are V ±1.81 μB.", "The spins lie in the plane at right angles to c. Along c they cost 0.56 meV per magnetic atom more, so K = −0.62 MJ/m³, to within about 0.05 from the k-points and how they are summed.", "In meV per magnetic atom, the energy along a less that along c is made of −0.50 from spin–orbit coupling in second variation with smearing, −0.04 from removing the smearing and −0.02 from the dipolar fields between the atoms (without a sample's shape). Half the change in each element's spin–orbit energy is V +0.01, In −0.06, Sn −0.42. That splits what two elements cause together equally between them, and would add up to the first part if second order were exact.", "Orbital moments are means over a site's atoms, projected on orthogonalised (Löwdin) atomic orbitals, in second variation, and positive where parallel to the atom's spin.", "The dipolar part is summed over the spin density of the run without spin–orbit coupling. It leaves out each atom's field on itself, taking an atom to be all the points that lie nearest to it.", "In its projected form, r²SCAN sees the spin density only along the direction that is being tested, so a tilt of the spins away from that direction has no exchange field.", "The finest k-mesh has 3,456 points. The directions' energies are summed on it by tetrahedra, which have no smearing but converge more slowly with the k-mesh. The density, the spin and orbital moments and the elements' shares have a Gaussian smearing of 0.1 eV. The PAW data and the cutoff, of 429 eV, are the defaults of the DFT code."]}, "run_times": {"this_property": ["r²SCAN single point (12 atoms, 128 k-points, spin-polarised): 24 s on 4 vCPUs (Intel Xeon).", "NumPy and SciPy, dipolar sum over the spin density: 6 s on 4 vCPUs (Intel Xeon).", "r²SCAN single point with force-theorem magnetic anisotropy, continued from the converged state, 2 runs (12 atoms, 128 k-points, spin-polarised): 3.4 min (1,024-point k-mesh for the non-self-consistent bands) and 7.0 min (3,456-point k-mesh for the non-self-consistent bands) on 4 vCPUs (Intel Xeon).", "Together these used 44 vCPU-minutes."]}}